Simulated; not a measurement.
{"formula": "C9H12N2O3", "space_group": "P-1", "property": "band gap under pressure", "method": {"name": "r²SCAN+rVV10, from cells of slightly less and more volume with the shape and atoms relaxed, at 0 K", "program": "dft", "known_error": "In our tests of r²SCAN on nine mostly stiff crystals without moments, the gap's dE/d ln V was on average 1.0 eV from the measured one and its dE/dP 7 meV per GPa, though a soft crystal's error per GPa can be many times that."}, "notes": ["Its molecules, chains or layers are only weakly bound to one another, so the modulus, and any slope per GPa, is rough.", "The remaining notes are on the crystal's structure and ground state.", "In a crystal of molecules, the gap in r²SCAN+rVV10 was typically 35 to 45% narrower than by G₀W₀ in our tests."], "caution": "Some of these results are doubtful; see the notes after them.", "structure": {"cell": {"a": 7.52, "b": 7.898, "c": 8.125, "alpha": 86.3, "beta": 72.68, "gamma": 72.21}, "sites": [["C", "2i", 0.0407, 0.1392, 0.217], ["C", "2i", 0.0464, 0.815, 0.2806], ["C", "2i", 0.1063, 0.9575, 0.1799], ["C", "2i", 0.1533, 0.2195, 0.0843], ["C", "2i", 0.2024, 0.2774, 0.5004], ["C", "2i", 0.2604, 0.3973, 0.6005], ["C", "2i", 0.2828, 0.0844, 0.9688], ["C", "2i", 0.3529, 0.76, 0.9269], ["C", "2i", 0.4619, 0.3222, 0.6206], ["H", "2i", 0.073, 0.797, 0.6693], ["H", "2i", 0.0888, 0.359, 0.4467], ["H", "2i", 0.1458, 0.3584, 0.0751], ["H", "2i", 0.1545, 0.4346, 0.7275], ["H", "2i", 0.2209, 0.0157, 0.5913], ["H", "2i", 0.2586, 0.5217, 0.5323], ["H", "2i", 0.256, 0.678, 0.9519], ["H", "2i", 0.3261, 0.2088, 0.3934], ["H", "2i", 0.3931, 0.0873, 0.8491], ["H", "2i", 0.3888, 0.7899, 0.7904], ["H", "2i", 0.3696, 0.6311, 0.2576], ["H", "2i", 0.4863, 0.6871, 0.9591], ["O", "2i", 0.1567, 0.6571, 0.2656], ["O", "2i", 0.4099, 0.8008, 0.468], ["O", "2i", 0.4878, 0.4081, 0.7413], ["N", "2i", 0.1327, 0.1429, 0.607], ["N", "2i", 0.2549, 0.9266, 0.0265]], "relaxed_in": "r²SCAN+rVV10", "starting_structure": "a measured one from the Crystallography Open Database"}, "values": {"gap_slope_with_pressure_meV_per_GPa": null, "gap_slope_with_log_volume_eV": null, "least_direct_gap_slope_with_log_volume_eV": 0.0, "hydrostatic_bulk_modulus_GPa": 14.3}, "ground_state": {"method": "r²SCAN+rVV10", "program": "dft", "energy_above_hull_meV_per_atom": 158, "band_gap_eV": 3.73, "magnetic_order": "none"}, "notes_on_the_results": {"notes": ["With 2% less and more volume (steps of 0.02 in ln V), and the shape and atoms relaxed, the pressure changes by +0.31 and −0.26 GPa, which is a bulk modulus of 14.3 GPa. Each 1% of volume changes a by 0.19%, b by 0.39% and c by 0.45%, and the angles too.", "The r²SCAN+rVV10 gap changes by −10 meV when squeezed and by +1 meV when stretched. Those make no single slope. The squeezed side alone gives a dE/d ln V of 0.51 eV and the stretched side 0.03, and neither counts as a result.", "The least direct gap changes by 0 meV when squeezed and by 0 meV when stretched, so its dE/d ln V is 0.00 eV and its dE/dP is 0.0 meV per GPa.", "A slope of under 1 eV in the volume is within the method's error, so even its sign is unsure.", "The remaining notes are on the crystal's structure and ground state.", "Its volume ends 9% smaller than in the measured structure from which it began. The calculation leaves out thermal and zero-point expansion."]}, "run_times": {"this_property": ["r²SCAN+rVV10 relaxation in a fixed cell, 11 runs (52 atoms, 96 k-points): from 26 s (1 step) to 1.9 min (11 steps) on 16 vCPUs (Intel Xeon), summing to 13 min.", "r²SCAN+rVV10 single point with band energies, 3 runs (52 atoms, 3×3×3 k-mesh): from 10 s to 12 s (both of those: bands at 49 k-points) on 16 vCPUs (Intel Xeon), summing to 32 s.", "Together these used 3.5 vCPU-hours."]}}